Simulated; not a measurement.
{"formula": "La3SbPO", "space_group": "P2_1/m", "property": "orbital make-up of the electronic states", "method": {"name": "r²SCAN+rVV10, with Löwdin's projections of the states", "program": "our DFT code", "known_error": "In our tests on 61 crystals, our DFT code and VASP agreed within 0.05 eV on a centre and 1 point on a share nine times in ten, but another choice of orbitals often changes a share by 10 to 60% of itself, and typically moves a centre by 0.1 eV, or by 0.3 for an early metal's d and 0.7 for a metal's p."}, "notes": ["Our DFT code projects the states on free atoms' orbitals, made orthogonal by Löwdin's method, and our own script averages over energy, so counts and shares are approximate.", "A shell's centre is the mean energy of the middle 80% of its filled states, over all its element's atoms, and its marks are the means around their 10% and 90% points. Its count includes its share of the bonds, so a formally empty shell has one too.", "What a shell has below the lowest energy that is counted, as in the 2s bands of N, O and F, is left out, so its count can be short.", "Energies are from the Fermi level, and states are counted down to −12 eV, or −17 for Sb 5s. A shell may have gaps between its marks, so its centre is a mean and needn't be a level. Weight in a distant band can pull a mark far out, and the centre too.", "Densities of states are of both spins, and are converged to about 5%, except beside narrow peaks and in dips. Those at the Fermi level are averaged over about 0.1 eV, so beside a steep edge they take in its tail.", "The rest of the states lies in shells that aren't named, such as most elements' outer s, or in no orbital, as between the atoms. Most metals' empty p shells aren't projected on, so their neighbours' counts and shares take in part of that weight.", "The d shell of La is wide enough to take in part of the neighbours' states, so its weight in the filled states and at the Fermi level can be too high.", "The f shell of La is empty in the free atom, so its count is mixed in from other states, and its weight in the filled states and at the Fermi level depends much on the projection.", "These states are calculated without spin–orbit coupling, which would split Sb 5p."], "values": {"filled_shells": {"La 5d": {"electrons_per_atom": 1.8, "centre_eV": -3.0, "lower_mark_eV": -7.5, "upper_mark_eV": -0.5}, "La 4f": {"electrons_per_atom": 0.2, "centre_eV": -2.83, "lower_mark_eV": -5.7, "upper_mark_eV": -0.8}, "Sb 5s": {"electrons_per_atom": 1.5, "centre_eV": -9.0, "lower_mark_eV": -9.2, "upper_mark_eV": -8.5}, "Sb 5p": {"electrons_per_atom": 3.8, "centre_eV": -2.12, "lower_mark_eV": -3.2, "upper_mark_eV": -1.5}, "P 3p": {"electrons_per_atom": 3.8, "centre_eV": -2.61, "lower_mark_eV": -3.3, "upper_mark_eV": -1.9}, "O 2p": {"electrons_per_atom": 4.7, "centre_eV": -5.01, "lower_mark_eV": -5.4, "upper_mark_eV": -4.2}}, "states_at_the_fermi_level_per_eV_per_atom": 0.42, "mean_states_per_eV_per_atom_in_ranges_from_the_fermi_level": {"−1.5 to 0 eV": 0.19, "−0.3 to 0 eV": 0.45, "0 to 0.3 eV": 0.4, "0 to 1.5 eV": 0.64}, "shares_at_the_fermi_level_percent": {"La 5d": 74, "La 4f": 7, "Sb 5p": 4, "P 3p": 2, "O 2p": 2, "the rest": 12}, "states_at_the_fermi_level_per_eV_per_atom_of_its_element": {"La 5d": 0.62, "La 4f": 0.057, "Sb 5s": 0.004, "Sb 5p": 0.09, "P 3p": 0.051, "O 2p": 0.044}}, "structure": {"cell": {"a": 8.975, "b": 4.281, "c": 9.293, "beta": 102.05}, "sites": [["La", "2e", 0.0726, 0.25, 0.3349], ["La", "2e", 0.3278, 0.25, 0.9798], ["La", "2e", 0.6129, 0.25, 0.352], ["Sb", "2e", 0.6738, 0.25, 0.725], ["P", "2e", 0.1566, 0.25, 0.6571], ["O", "2e", 0.5869, 0.25, 0.0912]], "relaxed_in": "r²SCAN+rVV10", "starting_structure": "a calculated one from the Alexandria database"}, "ground_state": {"method": "r²SCAN+rVV10", "program": "our DFT code", "energy_above_hull_meV_per_atom": 45, "magnetic_order": "none"}, "notes_on_the_results": {"notes": ["Within 1.5 eV of the Fermi level the density of states, per eV and atom and averaged over about 0.1 eV, is highest (1.27) at the upper end of that range. Within 1.5 eV of the Fermi level it is lowest (0.013) at −0.65 eV."]}, "run_times": {"this_property": ["Our DFT code, r²SCAN+rVV10 single point with density of states (12 atoms, 128 k-points, 960-point k-mesh for the density of states): 72 s on 16 vCPUs (AMD EPYC)."]}}